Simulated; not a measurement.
{"conductor": "Os (hcp)", "space_group": "P6_3/mmc (194)", "shape": "a free-standing (0001) film", "atoms_in_the_bare_cut's_repeat": "Os4", "nominal_thickness_nm_at_r²SCAN's_lattice": 0.86, "series": ["The (0001) films of Os (hcp)"], "about": "The ballistic conductance counts the channels that are open along the current, with the atoms at rest. It's the most that this perfect periodic structure could pass, with ideal contacts, and isn't a resistivity: a real line conducts far less once it's longer than a mean free path, and roughness can scatter its surface's states most.", "method": "Plane-wave PAW DFT in VASP, in r²SCAN, PBEsol, RPBE and PBEsol+SOC, at 450 eV, with the datasets Os, about 15 Å of vacuum and no dipole correction. The structure is r²SCAN's, and in PBEsol and RPBE it's scaled evenly to that method's own bulk volume, without being relaxed again. PBEsol+SOC adds spin–orbit coupling to PBEsol's converged potential, without further self-consistency. The self-consistent run, which gives the work function, has a Gaussian smearing of 0.06 eV, and k-points that span 60 Å or more. In its fixed potential we took the bands and their slopes at 1038 k-points in r²SCAN, on a mesh that is 3 times as fine near the Fermi level. Our own script then continued each level linearly across its cell of that mesh, found the chemical potential at 300 K, and averaged the number of open channels over the electrons' energies. The bulk's values are calculated likewise, along the same direction. The nominal thickness is that of a layer that holds the conductor's atoms at the bulk's mean volume for an atom. The excess energy is at 0 K, over as much of the bulk crystal as its atoms make. 1 fΩ m² is 10⁻¹⁵ Ω m², and one quantum is 77.5 µS.", "structure_found_by": "It's a flat cut through the crystal. It keeps r²SCAN's bulk lattice along its plane, in the shortest repeat. PBEsol relaxed all its atoms, both as cut and from a shaken start with no symmetry. The shaken one ended no lower, to within 4 meV, so r²SCAN then relaxed the other. Longer repeats and other packings weren't searched, so it needn't be the lowest form, and a real film might reconstruct or break up. r²SCAN's relaxation has 0.1 eV of smearing, and k-points that span 40 Å or more. With those it also tried a start with parallel moments and one with mixed signs. No moment of 0.1 μB stayed that lowers the cell by 3 meV, so the final runs start with no spin.", "tests": "Our sums gave free electrons' exact conductance within 1% in one, two and three dimensions, but they can miscount at a node or a small gap, usually upwards, unless the mesh there is very fine. Several metals' bulk conductances are within about 1% of those that a second code, our DFT code, gave by another method, and CoSi's and CuAl2's within 3%. A finer mesh moved most tested bulks' by at most about 1%. In seven films, of Cu, Ru, Mo, NiAl, MoP, CoSi and NbAs, a cutoff of 600 eV, 5 Å more vacuum, denser k-points or a finer mesh for the bands moved r²SCAN's conductance by at most 1.1%, its excess energy by 0.4% and its work function by 0.03 eV (0.7%). ", "lab_check": "The conductance hasn't been checked against measurements. The work functions missed our check, on 24 clean faces of ten elements, in films of 1.5 nm or more, against Derry, Kern and Worth's recommended values (as arXiv:1902.07811 quotes them). On average r²SCAN's were 0.28 eV (5.9%) off, PBEsol's 0.20 eV (4.2%) and RPBE's 0.41 eV (8.7%), mostly too low, where our mark was 5%. Their changes between faces were 38 to 43% off, against a mark of 35%, though about 89% had the right sign.", "results": {"r²SCAN": {"ballistic_conductance_along": {"[11-20]": {"in_quanta_of_2e2_over_h_per_nm_of_width": 16.4, "per_area_of_the_cross_section_per_fOhm_m2": 1.47, "the_bulk's_per_fOhm_m2": 1.17, "over_the_bulk's": 1.26, "quanta_with_the_chemical_potential_shifted_by_eV": {"-0.2": 16.9, "-0.1": 16.5, "+0.1": 16.4, "+0.2": 17.6}, "conductivity_over_the_bulk's_if_all_states_had_one_lifetime": 1.12}, "[1-100]": {"in_quanta_of_2e2_over_h_per_nm_of_width": 16.2, "per_area_of_the_cross_section_per_fOhm_m2": 1.45, "the_bulk's_per_fOhm_m2": 1.12, "over_the_bulk's": 1.29, "quanta_with_the_chemical_potential_shifted_by_eV": {"-0.2": 16.9, "-0.1": 16.4, "+0.1": 16.0, "+0.2": 17.2}, "conductivity_over_the_bulk's_if_all_states_had_one_lifetime": 1.12}}, "density_of_states_at_the_chemical_potential_per_eV_and_atom_of_the_conductor": 0.72, "the_bulk's_density_of_states": 0.577, "work_function_eV": 5.36, "excess_energy_eV_per_atom": 0.653, "excess_energy_per_nominal_surface_J_m2": 3.22}, "PBEsol": {"lengths_scaled_by": 0.9967, "ballistic_conductance_along": {"[11-20]": {"in_quanta_of_2e2_over_h_per_nm_of_width": 16.8, "per_area_of_the_cross_section_per_fOhm_m2": 1.51, "the_bulk's_per_fOhm_m2": 1.19, "over_the_bulk's": 1.27, "quanta_with_the_chemical_potential_shifted_by_eV": {"-0.2": 17.7, "-0.1": 17.0, "+0.1": 16.6, "+0.2": 17.5}, "conductivity_over_the_bulk's_if_all_states_had_one_lifetime": 1.13}, "[1-100]": {"in_quanta_of_2e2_over_h_per_nm_of_width": 16.4, "per_area_of_the_cross_section_per_fOhm_m2": 1.48, "the_bulk's_per_fOhm_m2": 1.14, "over_the_bulk's": 1.3, "quanta_with_the_chemical_potential_shifted_by_eV": {"-0.2": 17.7, "-0.1": 16.8, "+0.1": 16.2, "+0.2": 17.1}, "conductivity_over_the_bulk's_if_all_states_had_one_lifetime": 1.13}}, "density_of_states_at_the_chemical_potential_per_eV_and_atom_of_the_conductor": 0.741, "the_bulk's_density_of_states": 0.59, "work_function_eV": 5.43, "excess_energy_eV_per_atom": 0.685, "excess_energy_per_nominal_surface_J_m2": 3.4}, "RPBE": {"lengths_scaled_by": 1.0085, "ballistic_conductance_along": {"[11-20]": {"in_quanta_of_2e2_over_h_per_nm_of_width": 16.5, "per_area_of_the_cross_section_per_fOhm_m2": 1.47, "the_bulk's_per_fOhm_m2": 1.17, "over_the_bulk's": 1.26, "quanta_with_the_chemical_potential_shifted_by_eV": {"-0.2": 17.4, "-0.1": 16.7, "+0.1": 16.5, "+0.2": 17.8}, "conductivity_over_the_bulk's_if_all_states_had_one_lifetime": 1.11}, "[1-100]": {"in_quanta_of_2e2_over_h_per_nm_of_width": 16.2, "per_area_of_the_cross_section_per_fOhm_m2": 1.44, "the_bulk's_per_fOhm_m2": 1.12, "over_the_bulk's": 1.29, "quanta_with_the_chemical_potential_shifted_by_eV": {"-0.2": 17.4, "-0.1": 16.6, "+0.1": 16.1, "+0.2": 17.4}, "conductivity_over_the_bulk's_if_all_states_had_one_lifetime": 1.11}}, "density_of_states_at_the_chemical_potential_per_eV_and_atom_of_the_conductor": 0.789, "the_bulk's_density_of_states": 0.629, "work_function_eV": 5.17, "excess_energy_eV_per_atom": 0.576, "excess_energy_per_nominal_surface_J_m2": 2.79}, "PBEsol+SOC": {"lengths_scaled_by": 0.9967, "ballistic_conductance_along": {"[11-20]": {"in_quanta_of_2e2_over_h_per_nm_of_width": 15.9, "per_area_of_the_cross_section_per_fOhm_m2": 1.44, "the_bulk's_per_fOhm_m2": 1.13, "over_the_bulk's": 1.27, "quanta_with_the_chemical_potential_shifted_by_eV": {"-0.2": 16.3, "-0.1": 16.1, "+0.1": 15.7, "+0.2": 15.3}, "conductivity_over_the_bulk's_if_all_states_had_one_lifetime": 1.04}, "[1-100]": {"in_quanta_of_2e2_over_h_per_nm_of_width": 16.0, "per_area_of_the_cross_section_per_fOhm_m2": 1.44, "the_bulk's_per_fOhm_m2": 1.09, "over_the_bulk's": 1.32, "quanta_with_the_chemical_potential_shifted_by_eV": {"-0.2": 16.7, "-0.1": 16.2, "+0.1": 15.6, "+0.2": 15.2}, "conductivity_over_the_bulk's_if_all_states_had_one_lifetime": 1.04}}, "density_of_states_at_the_chemical_potential_per_eV_and_atom_of_the_conductor": 0.783, "the_bulk's_density_of_states": 0.603}}, "agreement_on_the_conductance_per_area": {"[11-20]": {"range_across_methods_as_percent_of_their_mean": 5, "it_is": "above the bulk's in every method"}, "[1-100]": {"range_across_methods_as_percent_of_their_mean": 3, "it_is": "above the bulk's in every method"}}, "inside_the_film": {"about": "In r²SCAN. The shares of the conductance along [11-20] weigh each state by its projections on the atoms' spheres, which favour d orbitals.", "layers": 4, "spacings_of_the_top_layers_in_the_bulk_and_here_A": [[2.16, 2.085], [2.16, 2.173], [2.16, 2.085]], "percent_of_the_conductance_by_layer_from_the_top": [["Os", 30.6], ["Os", 19.4], ["Os", 19.4], ["Os", 30.6]]}, "structure_in_r²SCAN": {"repeat_A": [[2.7405, 0.0, 0.0], [1.3703, 2.3734, 0.0]], "currents'_directions": {"[11-20]": [1.0, 0.0, 0.0], "[1-100]": [0.0, -1.0, 0.0]}, "atoms_A": [["Os", 2.741, 1.582, 7.578], ["Os", 1.37, 0.791, 9.663], ["Os", 2.741, 1.582, 11.837], ["Os", 1.37, 0.791, 13.922]]}, "run_times": ["r²SCAN relaxation of a bulk crystal, in VASP, 2 runs (2 atoms): 18 to 80 s each on 16 vCPUs (AMD EPYC, Intel Xeon).", "r²SCAN bands of a bulk crystal, in VASP (2 atoms): 145 s on 16 vCPUs (AMD EPYC).", "PBEsol relaxation of a bulk crystal, in VASP, 2 runs (2 atoms): 9 to 31 s each on 16 vCPUs (AMD EPYC, Intel Xeon).", "PBEsol bands of a bulk crystal, in VASP (2 atoms): 44 s on 16 vCPUs (Intel Xeon).", "RPBE relaxation of a bulk crystal, in VASP, 2 runs (2 atoms): 13 to 30 s each on 16 vCPUs (AMD EPYC, Intel Xeon).", "RPBE bands of a bulk crystal, in VASP (2 atoms): 77 s on 16 vCPUs (AMD EPYC).", "PBEsol bands with spin–orbit coupling of a bulk crystal, in VASP (2 atoms): 180 s on 16 vCPUs (Intel Xeon).", "PBEsol relaxation of a film, in VASP, 2 runs (4 atoms): 29 to 80 s each on 16 vCPUs (Intel Xeon).", "r²SCAN relaxation of a film, in VASP (4 atoms): 95 s on 16 vCPUs (AMD EPYC).", "r²SCAN single point of a film, in VASP, 2 runs (4 atoms): 122 to 255 s each on 16 vCPUs (AMD EPYC).", "r²SCAN bands of a film, in VASP (4 atoms): 647 s on 16 vCPUs (Intel Xeon).", "r²SCAN single point of a bulk crystal, in VASP (2 atoms): 44 s on 16 vCPUs (Intel Xeon).", "PBEsol bands of a film, in VASP (4 atoms): 352 s on 16 vCPUs (AMD EPYC).", "PBEsol single point of a bulk crystal, in VASP (2 atoms): 14 s on 16 vCPUs (Intel Xeon).", "RPBE bands of a film, in VASP (4 atoms): 331 s on 16 vCPUs (AMD EPYC).", "RPBE single point of a bulk crystal, in VASP (2 atoms): 15 s on 16 vCPUs (AMD EPYC).", "PBEsol bands with spin–orbit coupling of a film, in VASP (4 atoms): 1,553 s on 16 vCPUs (AMD EPYC)."]}